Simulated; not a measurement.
{"formula": "Cu2P2O7", "space_group": "C2/m", "property": "effective masses", "method": {"name": "r²SCAN without spin–orbit coupling or phonons, as the bare bands' conductivity masses, averaged over each edge's carriers at 300 K", "program": "The DFT code and BoltzTraP2 26.3.1"}, "notes": ["A carrier's mass is the harmonic mean over directions.", "The distance to the next band is the least at one k-point, among the states within 0.1 eV of the edge.", "The moments are held in their order, which a real crystal may have lost at 300 K. Another order, even of nearly the same energy, can halve or double a heavy mass.", "The remaining notes are on the crystal's structure and ground state.", "r²SCAN can choose the wrong magnetic order, or give one to a crystal that really has none."], "caution": "Some of these results are doubtful; see the notes after them.", "structure": {"cell": {"a": 6.947, "b": 8.122, "c": 4.576, "beta": 110.08}, "sites": [["Cu", "4g", 0, 0.3118, 0], ["P", "4i", 0.199, 0, 0.4085], ["O", "2c", 0, 0, 0.5], ["O", "4i", 0.3786, 0, 0.7224], ["O", "8j", 0.2018, 0.1551, 0.2275]], "relaxed_in": "r²SCAN", "starting_structure": "a calculated one from the Materials Project"}, "values": {"electron_mass_mₑ": 7.9, "electron_masses_by_direction_mₑ": {"along b": 4.1, "at 19° from the normal to the bc plane": 9.5, "at 19° from c": 32}, "electron_density_of_states_mass_mₑ": 13, "effective_density_of_conduction_states_at_300_K_per_cm3": 1.1e+21, "distance_to_the_next_conduction_band_of_its_spin_eV": 0.0, "hole_mass_mₑ": 6.5, "hole_masses_by_direction_mₑ": {"at 4° from a": 2.7, "at 4° from the normal to the ab plane": 19, "along b": 25}, "hole_density_of_states_mass_mₑ": 11, "effective_density_of_valence_states_at_300_K_per_cm3": 9.2e+20, "distance_to_the_next_valence_band_of_its_spin_eV": 0.16}, "ground_state": {"method": "r²SCAN", "program": "dft", "energy_above_hull_meV_per_atom": 0, "magnetic_order": "antiferromagnetic"}, "notes_on_the_results": {"notes": ["The gap of these bands, 1.59 eV, is well under HSE06's, 4.24, but HSE06 can overstate the gaps of such compounds, so either may be the nearer.", "The magnetic cell is twice as large as the crystal's primitive cell. That folds the bands, so the next band can be the same one, brought from another wavevector.", "The remaining notes are on the crystal's structure and ground state.", "The crystal's relaxation began in space group C2 with 11 atoms in the primitive cell, and ended within 0.03 Å of the higher symmetry of space group C2/m.", "Without a U, the gap in r²SCAN of a compound with moments on an open d shell can be several times too narrow."], "on_the_method": {"known_error": "We have no test on magnets or on bands as narrow as its electrons' and holes', whose masses depend strongly on the functional, and whose real carriers often hop as small polarons."}}, "run_times": {"this_property": ["r²SCAN single point with band energies, 6 runs (22 atoms, 162 k-points, spin-polarised): from 23 s (bands at 2 k-points) to 2.0 min (bands at 320 k-points) on 16 vCPUs (AMD EPYC), summing to 6.9 min.", "BoltzTraP2, band interpolation and Boltzmann transport (22 atoms, 12 bands, 441 irreducible k-points): 13 s on 4 vCPUs (AMD EPYC).", "Together these used 1.9 vCPU-hours."]}}